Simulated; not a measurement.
{"formula": "K4Sm3NpS8", "space_group": "R-3m", "property": "band gap", "method": {"name": "HSE06, without phonons or spin–orbit coupling", "program": "our DFT code", "known_error": "We have no test on such magnets, and in our tests on four magnetic dioxides of actinides HSE06 missed the measured gap by 0.3 eV on average."}, "notes": ["Whether the gap is direct is left open, since the calculated cell is nearly 4 copies of a smaller one, whose bands it folds together.", "Real 4f levels can lie within the gap, and absorb light below it.", "Spin–orbit coupling, which is left out, splits a partly filled f shell, and may change this gap markedly.", "The remaining notes are on the crystal's structure and ground state.", "Sm is calculated as trivalent, with its 4f electrons held in the core, so their moment and levels are left out. Its PAW file is pslibrary's, regenerated with an added f projector that was set by agreement with VASP.", "Sm's empty 4f level may really lie below the conduction band, and narrow the gap.", "A partly filled 5f shell has several states in r²SCAN, and a calculation can end in one that is up to 0.1 eV per atom above the lowest, with another gap and another ranking of the magnetic orders.", "The ground state's moments on neptunium are the spins alone, without the orbital moments that spin–orbit coupling brings. The real moments on neptunium, and their order, may be quite different, or they may vanish.", "r²SCAN puts the filled 5f levels of neptunium too high and the empty ones too low, so the real gap may be much wider than r²SCAN's.", "The ground state's values with spin–orbit coupling are our DFT code's without it, plus the changes that VASP finds in r²SCAN, since our DFT code can't add it with our PAW files that hold 4f electrons in the core.", "r²SCAN+rVV10 can choose the wrong magnetic order, or give one to a crystal that really has none."], "caution": "The crystal's structure or ground state is in some doubt; see the notes after the results.", "structure": {"cell": {"a": 8.241, "c": 21.808}, "sites": [["K", "3a", 0, 0, 0], ["K", "9e", 0.5, 0, 0], ["Sm", "9d", 0.5, 0, 0.5], ["Np", "3b", 0, 0, 0.5], ["S", "6c", 0, 0, 0.2362], ["S", "18h", 0.1673, 0.8327, 0.5693]], "relaxed_in": "r²SCAN+rVV10", "starting_structure": "a calculated one from the Alexandria database"}, "values": {"band_gap_eV": 1.83, "gap_type": null, "least_direct_gap_eV": null, "band_gap_with_spin_orbit_eV": null}, "ground_state": {"method": "r²SCAN+rVV10", "program": "our DFT code", "energy_above_hull_meV_per_atom": 0, "band_gap_eV": 0.9, "band_gap_with_spin_orbit_eV": 0.73, "magnetic_order_without_4f_moments": "ferromagnetic", "kind_of_order_is_decided_in_this_method": false}, "notes_on_the_results": {"notes": ["HSE06 with spin–orbit coupling isn't set up here for magnets. The change that the coupling makes in VASP's r²SCAN would leave a gap of 1.66 eV, but what it does to this partly filled shell there needn't hold in HSE06.", "The remaining notes are on the crystal's structure and ground state.", "The magnetic order is undecided, since the lowest states are too close to rank with confidence.", "The gap depends on the order: in r²SCAN+rVV10 and on the same k-points, another state, with opposed spins and no net moment, has a gap that is 0.08 eV wider.", "The ground state's band edges weren't searched for again with spin–orbit coupling, so its gap with that may be too wide."]}, "run_times": {"this_property": ["Our DFT code, HSE06 single point with band energies, 2 runs (16 atoms, 16 k-points, bands at 2 k-points, spin-polarised): 87 s to 2.5 min each on 16 vCPUs.", "Our DFT code, PBEsol+U single point, 2 runs (16 atoms, 9 k-points, spin-polarised): 6 to 44 s each on 4 vCPUs (AMD EPYC).", "Our DFT code, PBEsol+U search for the lowest filling of the orbitals (16 atoms, 9 k-points, spin-polarised, light settings): 9 s on 4 vCPUs (AMD EPYC).", "Together these used 67 vCPU-minutes."]}}